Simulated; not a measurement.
{"formula": "Mo3Te2S4", "space_group": "P3m1", "property": "plasma frequency and Fermi velocity", "method": {"name": "r²SCAN+rVV10", "program": "The DFT code and BoltzTraP2 26.3.1", "known_error": "In our tests on 28 metals, its plasma frequencies missed the measured ones by 13% in the median and were mostly too high, most of all in the magnets Fe and FeSn, at 1.7 and 2.6 times the measured."}, "notes": ["BoltzTraP2 interpolated the bands from 355 irreducible k-points. The sums over the Fermi surface are at 300 K, without spin–orbit coupling. The plasma frequency is Drude's, unscreened. All electrons are taken to have one mean free path λ, which isn't calculated. Correlations that make electrons heavier are left out."], "caution": "Some of these results are doubtful; see the notes after them.", "values": {"plasma_frequency_eV": 0.58, "rms_fermi_velocity_1e5_m_per_s": 1.75, "resistivity_times_mean_free_path_1e-16_ohm_m2": 281, "lowest_plasma_frequency_eV": 0.0, "highest_plasma_frequency_eV": 0.71, "resistivity_times_mean_free_path_along_best_axis_1e-16_ohm_m2": 187, "resistivity_times_mean_free_path_along_worst_axis_1e-16_ohm_m2": null}, "structure": {"cell": {"a": 3.283, "c": 20.191}, "sites": [["Mo", "1a", 0, 0, 0], ["Mo", "1a", 0, 0, 0.3635], ["Mo", "1b", "1/3", "2/3", 0.667], ["Te", "1b", "1/3", "2/3", 0.0941], ["Te", "1b", "1/3", "2/3", 0.9058], ["S", "1a", 0, 0, 0.5917], ["S", "1a", 0, 0, 0.7424], ["S", "1b", "1/3", "2/3", 0.2881], ["S", "1b", "1/3", "2/3", 0.4388]], "relaxed_in": "r²SCAN+rVV10", "starting_structure": "a calculated one from the Alexandria database"}, "ground_state": {"method": "r²SCAN+rVV10", "program": "dft", "energy_above_hull_meV_per_atom": 84, "magnetic_order": "none"}, "notes_on_the_results": {"notes": ["The plasma frequency is 0.71 eV in the ab plane and 0.00 along c, with a root mean square of 0.58. On their own k-mesh, these sums have 0.088 states per eV and atom at the Fermi level.", "The resistivity times λ is 187 × 10⁻¹⁶ Ω m² in the ab plane and over 100000 along c, with a harmonic mean of 281. A product of over 999 isn't given as a value, since it is only rough, and the k-mesh's noise can make it far too low.", "A plasma frequency under 0.2 eV may be mostly the k-mesh's noise.", "In this method it has few carriers, whose number rests on a slight overlap of the bands, so these figures are only rough.", "The remaining notes are on the crystal's structure and ground state.", "The ground state's bands, in r²SCAN+rVV10, touch or overlap only slightly, and that functional can close a real gap."]}, "run_times": {"this_property": ["r²SCAN+rVV10 single point with band energies, 5 runs (9 atoms, 288 k-points): from 10 s (bands at 54 k-points) to 22 s (bands at 320 k-points) on 16 vCPUs (AMD EPYC), summing to 80 s.", "BoltzTraP2, band interpolation and Boltzmann transport, 3 runs (9 atoms, 3 bands): from 2 s (54 irreducible k-points) to 3 s (355 irreducible k-points) on 4 vCPUs (AMD EPYC), summing to 8 s.", "Together these used 22 vCPU-minutes."]}}